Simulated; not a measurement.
{"formula": "Sr3Sn4", "space_group": "Immm", "property": "orbital make-up of the electronic states", "method": {"name": "r²SCAN, with Löwdin's projections of the states", "program": "our DFT code", "known_error": "In our tests on 61 crystals, our DFT code and VASP agreed within 0.05 eV on a centre and 1 point on a share nine times in ten, but another choice of orbitals often changes a share by 10 to 60% of itself, and typically moves a centre by 0.1 eV, or by 0.3 for an early metal's d and 0.7 for a metal's p."}, "notes": ["Our DFT code projects the states on free atoms' orbitals, made orthogonal by Löwdin's method, and our own script averages over energy, so counts and shares are approximate.", "A shell's centre is the mean energy of the middle 80% of its filled states, over all its element's atoms, and its marks are the means around their 10% and 90% points. Its count includes its share of the bonds, so a formally empty shell has one too.", "Energies are from the Fermi level, and states are counted down to −17 eV. A shell may have gaps between its marks, so its centre is a mean and needn't be a level. Weight in a distant band can pull a mark far out, and the centre too.", "Densities of states are of both spins, and are converged to about 5%, except beside narrow peaks and in dips. Those at the Fermi level are averaged over about 0.1 eV, so beside a steep edge they take in its tail.", "The rest of the states lies in shells that aren't named, such as most elements' outer s, or in no orbital, as between the atoms. Most metals' empty p shells aren't projected on, so their neighbours' counts and shares take in part of that weight.", "The empty d shell of Sr is projected on for the shares, and not for the counts.", "The d shell of Sr is wide enough to take in part of the neighbours' states, so its weight at the Fermi level can be too high.", "These states are calculated without spin–orbit coupling, which would split Sn 5p."], "values": {"filled_shells": {"Sn 5s": {"electrons_per_atom": 1.6, "centre_eV": -7.54, "lower_mark_eV": -9.5, "upper_mark_eV": -3.7}, "Sn 5p": {"electrons_per_atom": 3.3, "centre_eV": -2.39, "lower_mark_eV": -5.9, "upper_mark_eV": -0.7}}, "states_at_the_fermi_level_per_eV_per_atom": 0.42, "mean_states_per_eV_per_atom_in_ranges_from_the_fermi_level": {"−1.5 to 0 eV": 0.41, "−0.3 to 0 eV": 0.4, "0 to 0.3 eV": 0.49, "0 to 1.5 eV": 0.55}, "shares_at_the_fermi_level_percent": {"Sn 5p": 47, "Sr 4d": 37, "Sn 5s": 10, "the rest": 6}, "states_at_the_fermi_level_per_eV_per_atom_of_its_element": {"Sr 4d": 0.37, "Sn 5s": 0.071, "Sn 5p": 0.34}}, "structure": {"cell": {"a": 4.546, "b": 5.037, "c": 21.034}, "sites": [["Sr", "2a", 0, 0, 0], ["Sr", "4j", 0.5, 0, 0.182], ["Sn", "4i", 0, 0, 0.4304], ["Sn", "4j", 0.5, 0, 0.3447]], "relaxed_in": "r²SCAN", "starting_structure": "a guess, made by putting other elements into a known structure and scaling its cell"}, "ground_state": {"method": "r²SCAN", "program": "our DFT code", "energy_above_hull_meV_per_atom": 64, "magnetic_order": "none"}, "notes_on_the_results": {"notes": ["Within 1.5 eV of the Fermi level the density of states, per eV and atom and averaged over about 0.1 eV, is highest (0.85) at +0.50 eV. It stays above half of that from +0.03 to +0.72 eV. Within 1.5 eV of the Fermi level it is lowest (0.32) at −0.85 eV.", "The remaining notes are on the crystal's structure and ground state.", "Another structure of this formula, one from Alexandria in space group Cmcm, lies 7 meV per atom below the crystal."]}, "run_times": {"this_property": ["Our DFT code, r²SCAN single point with density of states, 2 runs (7 atoms, 8×8×8 k-mesh, 15×15×15 k-mesh for the density of states): 36 to 55 s each on 16 vCPUs.", "Of these, the runs added for the analysis of the shells (methods run: r²SCAN) used 9.6 vCPU-minutes.", "Of these, the runs added for the analysis of the Fermi level (methods run: r²SCAN) used 15 vCPU-minutes.", "A calculation may also rest on runs that weren't added for it."]}}